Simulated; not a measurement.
{"formula": "ScIr2Ga", "space_group": "Fm-3m", "property": "optical response and colour of a metal", "method": {"name": "r²SCAN", "program": "dft", "known_error": "In our tests on 21 metals, its reflectance near 633 nm missed the measured one by 4 percentage points in the median, but by 19 to 28 in copper, TiN and AuAl₂, and in an earlier test by 38 in VN."}, "notes": ["The spectrum is that of independent particles, without local fields or spin–orbit coupling. The free electrons' damping isn't calculated, but taken as 0.1 eV. The transitions between bands are smeared by 0.1 eV, and their lifetimes, which would smooth peaks and dips, are left out.", "A reflectance is a flat surface's at normal incidence, and the colour is that of its mirror reflection in daylight. They and ε are means over polarisations. The film is free-standing and has that mean ε, and the sunlight is AM1.5G. The sphere is far smaller than the wavelength, and a value for a range is a mean over photon energy. The dip is the lowest clear local minimum from 390 to 750 nm, and its place is only rough.", "The lowest plasmon is taken as the first energy at which ε₁ rises through zero with an ε₂ under 2, or under 5 if that zero is sharp. The strongest peak of energy loss can lie far higher. Over 8 eV ε₁ often grazes zero, so the plasmon can be many eV wide, and another zero could have counted. Its energy hasn't been tested against measurement."], "values": {"unscreened_plasma_energy_of_free_electrons_eV": 2.24, "lowest_plasmon_eV": 15.14, "interband_onset_eV": null, "reflectance_percent": {"450 nm": 37, "550 nm": 59, "633 nm": 57, "650 nm": 57}, "permittivity_at_633_nm": {"ε1": 5.6, "ε2": 29}, "dip_in_reflectance": {"wavelength_nm": 440, "reflectance_percent": 35}, "interband_ε2": {"0.5 eV": 39, "0.75 eV": 29, "1 eV": 30, "1.25 eV": 33, "1.5 eV": 32, "2 eV": 29, "3 eV": 11, "5 eV": 16}, "colour_CIELAB": {"L*": 80, "a*": -7, "b*": 19, "C*": 20}, "sunlight_absorbed_by_an_opaque_piece_percent": 46, "daylight_through_a_10_nm_film_percent": 19, "absorption_of_a_small_sphere_in_water_um2_per_um3": {"400 to 700 nm": 14, "700 to 1350 nm": 3.3}, "mean_interband_ε2_from_800_to_2500_nm": 32}, "structure": {"cell": {"a": 6.213}, "sites": [["Sc", "4a", 0, 0, 0], ["Ir", "8c", 0.25, 0.25, 0.25], ["Ga", "4b", 0.5, 0.5, 0.5]], "relaxed_in": "r²SCAN", "starting_structure": "a calculated one from the Open Quantum Materials Database"}, "ground_state": {"method": "r²SCAN", "program": "dft", "energy_above_hull_meV_per_atom": 0, "magnetic_order": "none"}, "notes_on_the_results": {"notes": ["The mean ε₁ first rises through zero at 0.26 eV, but with an ε₂ of 52 that is too damped to count as a plasmon. The lowest zero that is sharp, or has little loss, is the plasmon at 15.14 eV.", "Up to 8 eV, the mean ε₂ of the transitions between bands has local peaks of 39 at 0.5 eV, 33 at 1.3 eV and 18 at 4.6 eV. It is already over 1 at 0.3 eV, the lowest energy that is looked at, so no onset is given. A clear window, in which it stays under 1 just above the plasmon, is looked for only where the plasmon lies under 5 eV.", "Between 0.5 and 5 eV, a small sphere of it in water absorbs with its most prominent peak at 2.64 eV, where its cross-section for each volume is 24 μm² per μm³ and ε is 0.31 + 11i. By 5 eV that cross-section has risen further, to 32. The sphere's plasmon needs ε₁ near −3.5 and a small ε₂."]}, "run_times": {"this_property": ["r²SCAN single point with independent-particle optics (4 atoms, 1,024 k-points, 64 bands, k·p interpolation between the k-points): 16 s on 4 vCPUs (AMD EPYC)."]}}